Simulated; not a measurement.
{"formula": "RbAuZrS3", "space_group": "P2_1/m", "property": "spin–orbit splittings at the band edges", "method": {"name": "r²SCAN with spin–orbit coupling", "program": "dft", "known_error": "In our tests on 11 semiconductors with no atom heavier than tellurium, r²SCAN's split-off energies were typically 5% under the measured ones (in Carrier and Wei, arXiv:cond-mat/0403409), while its gaps are usually too narrow, and its spin splittings have had only one test against measurement (Sakano et al., arXiv:1205.3005)."}, "notes": ["The bands, and so the gap, were made self-consistent with spin–orbit coupling, with no atom moved.", "The crystal has an inversion, which with time reversal keeps every level twofold, so no band's spins are split.", "Coordinates of k are in the reciprocal axes of the conventional cell."], "caution": "The crystal's structure or ground state is in some doubt; see the notes after the results.", "structure": {"cell": {"a": 8.646, "b": 3.729, "c": 9.717, "beta": 110.79}, "sites": [["Rb", "2e", 0.2221, 0.25, 0.2421], ["Au", "2e", 0.1148, 0.25, 0.543], ["Zr", "2e", 0.6808, 0.25, 0.1549], ["S", "2e", 0.1254, 0.25, 0.8586], ["S", "2e", 0.54, 0.25, 0.8709], ["S", "2e", 0.6948, 0.25, 0.4226]], "relaxed_in": "r²SCAN+rVV10", "starting_structure": "a calculated one from the Alexandria database"}, "values": {"r²SCAN_gap_without_the_coupling_eV": 0.52, "r²SCAN_gap_with_the_coupling_eV": 0.57, "valence_top_at": "zone-boundary point k = (0.5, 0, −0.5)", "conduction_bottom_at": "zone-boundary point k = (0.5, 0, 0)", "valence_spin_splitting_meV": 0, "valence_spin_splitting_coefficient_α_eV_Å": 0, "conduction_spin_splitting_meV": 0, "conduction_spin_splitting_coefficient_α_eV_Å": 0}, "ground_state": {"method": "r²SCAN+rVV10", "program": "dft", "energy_above_hull_meV_per_atom": 9, "magnetic_order": "none"}, "notes_on_the_results": {"notes": ["Without the coupling, neither edge is a threefold level that lies clear of the other bands, so no split-off energy is given.", "The remaining notes are on the crystal's structure and ground state.", "At its size, the gap in r²SCAN+rVV10 is typically 20 to 40% too narrow, by our tests, and can be under half the real one."]}, "run_times": {"this_property": ["r²SCAN single point, 2 runs (12 atoms): 11 s (36 k-points) and 28 s (140 k-points) on 4 vCPUs (Intel Xeon).", "r²SCAN single point with band energies, 2 runs (12 atoms, 84 k-points): 14 s (bands at 149 k-points) and 16 s (bands at 41 k-points) on 16 vCPUs (Intel Xeon).", "r²SCAN+SOC single point with band energies (12 atoms, 60 k-points, with a search for the band edges over many further k-points): 15 s on 16 vCPUs (Intel Xeon).", "Together these used 15 vCPU-minutes."]}}